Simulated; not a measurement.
{"formula": "Ce3Al", "space_group": "P2_1/m", "property": "plasma frequency and Fermi velocity", "method": {"name": "r²SCAN", "program": "The DFT code and BoltzTraP2 26.3.1", "known_error": "In our tests on 28 metals, its plasma frequencies missed the measured ones by 13% in the median and were mostly too high, most of all in the magnets Fe and FeSn, at 1.7 and 2.6 times the measured."}, "notes": ["BoltzTraP2 interpolated the bands from 2625 irreducible k-points. The sums over the Fermi surface are at 300 K, without spin–orbit coupling. The plasma frequency is Drude's, unscreened. All electrons are taken to have one mean free path λ, which isn't calculated. Correlations that make electrons heavier are left out.", "These are the figures of the magnetic order that is given, and can change much with that order.", "Where Ce's 4f states lie at the Fermi level, their correlation can make the real velocity and plasma frequency far lower.", "The remaining notes are on the crystal's structure and ground state.", "A real form can lie above another if it is made at high pressure or temperature. DFT can also misrank two forms, as r²SCAN puts rutile above anatase, and hcp Co above bcc.", "r²SCAN leaves the 4f electron of trivalent Ce at the Fermi level, which can make an insulator a metal. A partly filled 4f shell has several states in r²SCAN, and a calculation can end in one that is up to 0.1 eV per atom above the lowest.", "r²SCAN can give a metal moments that are too large, or that the real one lacks, and can choose the wrong order."], "caution": "The crystal's structure or ground state is in some doubt; see the notes after the results.", "values": {"plasma_frequency_eV": 1.68, "rms_fermi_velocity_1e5_m_per_s": 1.27, "resistivity_times_mean_free_path_1e-16_ohm_m2": 26.9, "lowest_plasma_frequency_eV": 1.43, "highest_plasma_frequency_eV": 1.83, "resistivity_times_mean_free_path_along_best_axis_1e-16_ohm_m2": 23.0, "resistivity_times_mean_free_path_along_worst_axis_1e-16_ohm_m2": 33.7, "spin_polarisation_of_current_percent": -48}, "structure": {"cell": {"a": 6.755, "b": 5.264, "c": 11.866, "beta": 88.92}, "sites": [["Ce", "2e", -0.013, 0.25, 0.1747], ["Ce", "2e", 0.2429, 0.25, 0.8952], ["Ce", "2e", 0.2274, 0.25, 0.4236], ["Ce", "2e", 0.4977, 0.25, 0.7044], ["Ce", "2e", 0.7246, 0.25, 0.8962], ["Ce", "2e", 0.7748, 0.25, 0.4274], ["Al", "2e", -0.0047, 0.25, 0.6673], ["Al", "2e", 0.501, 0.25, 0.1561]], "relaxed_in": "r²SCAN", "starting_structure": "a measured one from the Crystallography Open Database"}, "ground_state": {"method": "r²SCAN", "program": "dft", "energy_above_hull_meV_per_atom": 11, "magnetic_order": "ferromagnetic", "kind_of_order_is_decided_in_this_method": false}, "notes_on_the_results": {"notes": ["The plasma frequency is 1.83 eV along b, 1.76 along a and 1.43 normal to the ab plane, with a root mean square of 1.68.", "The resistivity times λ is 23.0 × 10⁻¹⁶ Ω m² along b, 26.0 at 2° from a and 33.7 at 2° from the normal to the ab plane, with a harmonic mean of 26.9.", "The mean plasma frequency is 0.86 eV for the majority spin and 1.45 eV for the minority spin, which add in squares. In these sums the two spins have 1.23 and 0.55 states per eV and atom, with root-mean-square velocities of 0.78 and 1.96 × 10⁵ m/s. With one relaxation time, the current's spin polarisation is 48%, in favour of the minority spin.", "The remaining notes are on the crystal's structure and ground state.", "The crystal's relaxation moved far from the starting structure.", "Its volume ends 7% smaller than in the measured structure from which it began, which is beyond the usual error.", "The crystal lies 11 meV per atom above another structure of this formula, one from the Materials Project in space group Pm-3m.", "The magnetic order is undecided, since the lowest states are too close to rank with confidence."]}, "run_times": {"this_property": ["r²SCAN single point with band energies, 19 runs (16 atoms, 240 k-points, spin-polarised): from 4.5 min (bands at 56 k-points) to 9.7 min (bands at 329 k-points) on 16 vCPUs (AMD EPYC), summing to 2.2 h.", "BoltzTraP2, band interpolation and Boltzmann transport, 5 runs (16 atoms): from 5 s (48 bands, 56 irreducible k-points) to 47 s (49 bands, 2,625 irreducible k-points) on 4 vCPUs, summing to 77 s.", "Together these used 36 vCPU-hours."]}}